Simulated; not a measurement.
{"formula": "Nb2Mn3Ga", "space_group": "C2", "property": "relaxed structure and formation energy", "method": {"name": "r²SCAN", "program": "dft", "known_error": "On magnetic metals in our tests, it missed measured formation enthalpies by 0.08 eV per atom and volumes by 2% on average. Its competing phases and elements may have used any of our builds. Put on one zero, their energies agreed within 0.13 meV per atom in nine of ten, but about one magnetic run in fifty ended in another state."}, "notes": ["A learned potential took the relaxation's first steps, and DFT finished it. No distortion of lower symmetry was looked for, except any that an order of spins or orbitals brings, so the crystal may be unstable against one.", "The hull is built from a list of measured and predicted phases of these elements, in the same method. Most of those were relaxed by a learned potential and then loosely by DFT, which in a few left the potential's cell as it was.", "In our tests the cohesive energies of 22 transition metals missed by 0.4 eV per atom on average, and a compound carries its elements' errors in proportion.", "The states at the Fermi level are averaged over about 0.1 eV.", "A label such as Mn1 counts that element's sites, in the structure's order.", "The formation energy is relative to bcc Nb, antiferromagnetic δ-Mn (lower in r²SCAN than its usual form) and α-Ga.", "Our list of phases has no other structure of this formula, so none was compared.", "A non-collinear magnetic order, of which none was calculated, may be lower.", "r²SCAN can give a metal moments that are too large, or that the real one lacks, and can choose the wrong order.", "r²SCAN's large moments on Mn made several metals' volumes over 5% too large in our tests."], "values": {"formation_energy_eV_per_atom": -0.182, "energy_above_hull_meV_per_atom": 15, "cohesive_energy_eV_per_atom": 4.41, "band_gap_eV": 0.0, "states_at_fermi_level_per_eV_per_atom": 0.76, "unenhanced_sommerfeld_coefficient_mJ_per_K2_per_mol_of_atoms": 1.8, "density_g_per_cm3": 7.8, "volume_Å3_per_atom": 14.92, "magnetic_order": "antiferromagnetic", "kind_of_order_is_decided_in_this_method": true, "net_moment_μB_per_formula_unit": 0.0, "dimensions_of_bonding": 3, "is_polar": true, "nearest_neighbours_Å": {"Mn–Mn": 2.43, "Mn–Ga": 2.5, "Nb–Mn": 2.87}, "neighbours": {"Nb": "9 Mn at 2.87 to 3.09 Å, 3 Ga (1 at 2.88, 1 at 2.93 and 1 at 2.96 Å) and 4 Nb (2 at 3.02 and 2 at 3.13 Å)", "Mn1": "4 Mn (2 at 2.43 and 2 at 2.58 Å), 2 Ga at 2.55 Å and 6 Nb (2 at 2.88 and 4 at 2.96 Å) [icosahedron]", "Mn2": "4 Mn (1 at 2.43, 2 at 2.47 and 1 at 2.58 Å), 2 Ga at 2.50 and 2.55 Å and 6 Nb at 2.87 to 3.09 Å [icosahedron]", "Ga": "6 Mn (2 at 2.50 and 4 at 2.55 Å) and 6 Nb (2 at 2.88, 2 at 2.93 and 2 at 2.96 Å) [icosahedron]"}, "lowest_mixture_of_other_formulas": [{"formula": "Nb3Ga2", "space_group": "P4/mbm", "share_of_atoms": 0.417, "formation_energy_eV_per_atom": -0.449, "structure_is_from": "the Materials Project"}, {"formula": "Mn", "share_of_atoms": 0.333}, {"formula": "NbMn2", "space_group": "Ama2", "share_of_atoms": 0.25, "formation_energy_eV_per_atom": -0.037}], "energy_above_that_mixture_meV_per_atom": 15}, "structure": {"cell": {"a": 8.713, "b": 4.934, "c": 5.104, "beta": 125.3}, "sites": [["Nb", "4c", 0.1274, 0, 0.3753], ["Mn", "2a", 0, 0.4903, 0], ["Mn", "4c", 0.2487, 0.2174, 0.9894], ["Ga", "2b", 0, 0.4899, 0.5]], "relaxed_in": "r²SCAN", "before_relaxation": {"source": "a calculated one from the Alexandria database", "space_group": "R-3m", "cell": {"a": 4.855, "c": 12.225}, "sites": [["Nb", "6c", 0, 0, 0.3776], ["Mn", "9d", 0.5, 0, 0.5], ["Ga", "3a", 0, 0, 0]]}}, "notes_on_the_results": {"notes": ["The crystal's relaxation began in space group R-3m with 6 atoms in the primitive cell, and didn't keep that symmetry."]}, "run_times": {"relaxation_and_ground_state": ["The learned potential PET-OMat, first guess at the structure, which DFT may not use (6 atoms): 7 s on 4 vCPUs (AMD EPYC).", "r²SCAN single point, 4 runs (6 atoms, spin-polarised): from 13 s (5×5×5 k-mesh) to 27 s (8×8×8 k-mesh, light settings) on 4 vCPUs (AMD EPYC), summing to 84 s.", "r²SCAN relaxation, 6 runs (spin-polarised): from 10 s (6 atoms, 432 k-points, 6 steps) to 53 s (12 atoms, 256 k-points, 8 steps) on 16 vCPUs (AMD EPYC), summing to 2.4 min.", "r²SCAN single point, 11 runs: from 7 s (6 atoms, 8×8×8 k-mesh, light settings) to 20 s (6 atoms, 8×8×8 k-mesh, spin-polarised, light settings) on 4 vCPUs (AMD EPYC), summing to 2.9 min.", "r²SCAN single point, 14 runs (12 atoms, spin-polarised): from 9 s (256 k-points, light settings) to 32 s (512 k-points) on 16 vCPUs (AMD EPYC), summing to 3.5 min.", "r²SCAN single point with band energies (12 atoms, 512 k-points, bands at 338 k-points, spin-polarised): 55 s on 16 vCPUs (AMD EPYC).", "Together these used 2.1 vCPU-hours."]}}